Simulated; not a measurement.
{"formula": "Ti3Ta2C4", "space_group": "C2/m", "property": "plasma frequency and Fermi velocity", "method": {"name": "r²SCAN", "program": "The DFT code and BoltzTraP2 26.3.1", "known_error": "In our tests on 28 metals, its plasma frequencies missed the measured ones by 13% in the median and were mostly too high, most of all in the magnets Fe and FeSn, at 1.7 and 2.6 times the measured."}, "notes": ["BoltzTraP2 interpolated the bands from 1376 irreducible k-points. The sums over the Fermi surface are at 300 K, without spin–orbit coupling. The plasma frequency is Drude's, unscreened. All electrons are taken to have one mean free path λ, which isn't calculated. Correlations that make electrons heavier are left out."], "values": {"plasma_frequency_eV": 3.19, "rms_fermi_velocity_1e5_m_per_s": 4.04, "resistivity_times_mean_free_path_1e-16_ohm_m2": 20.5, "lowest_plasma_frequency_eV": 2.64, "highest_plasma_frequency_eV": 3.62, "resistivity_times_mean_free_path_along_best_axis_1e-16_ohm_m2": 16.1, "resistivity_times_mean_free_path_along_worst_axis_1e-16_ohm_m2": 29.9}, "structure": {"cell": {"a": 10.206, "b": 3.108, "c": 7.524, "beta": 119.34}, "sites": [["Ti", "2a", 0, 0, 0], ["Ti", "4i", 0.2063, 0, 0.812], ["Ta", "4i", 0.3971, 0, 0.6106], ["C", "4i", 0.1995, 0, 0.2992], ["C", "4i", 0.3984, 0, 0.1009]], "relaxed_in": "r²SCAN", "starting_structure": "a calculated one from the Alexandria database"}, "ground_state": {"method": "r²SCAN", "program": "dft", "energy_above_hull_meV_per_atom": 35, "magnetic_order": "none"}, "notes_on_the_results": {"notes": ["The plasma frequency is 3.62 eV along b, 3.22 at 12° from a and 2.64 at 12° from the normal to the ab plane, with a root mean square of 3.19.", "The resistivity times λ is 16.1 × 10⁻¹⁶ Ω m² along b, 19.8 at 11° from the normal to the bc plane and 29.9 at 11° from c, with a harmonic mean of 20.5."]}, "run_times": {"this_property": ["r²SCAN single point with band energies, 5 runs (9 atoms, 432 k-points): from 7 s (bands at 320 k-points) to 14 s (bands at 1,376 k-points) on 16 vCPUs (AMD EPYC), summing to 54 s.", "BoltzTraP2, band interpolation and Boltzmann transport, 3 runs (9 atoms, 4 bands): from 3 s (198 irreducible k-points) to 8 s (1,376 irreducible k-points) on 4 vCPUs (Intel Xeon), summing to 14 s.", "Together these used 15 vCPU-minutes."]}}